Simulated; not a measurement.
{"formula": "RbNdTe4", "space_group": "P4/nbm", "property": "effective masses", "method": {"name": "r²SCAN+rVV10 without spin–orbit coupling or phonons, as the bare bands' conductivity masses, averaged over each edge's carriers at 300 K", "program": "Our DFT code and BoltzTraP2 26.3.1", "known_error": "We have no test with 4f electrons in the core, and in our tests against HSE06 with spin–orbit coupling, r²SCAN's mean masses were 8% off for the electrons of 12 semiconductors and 13% off for the holes of nine, which were mostly too light."}, "notes": ["A carrier's mass is the harmonic mean over directions.", "The distance to the next band is the least at one k-point, among the states within 0.1 eV of the edge.", "Spin–orbit coupling on its heavy atoms can change the masses markedly.", "Real 4f levels, which are left out, can lie within the gap, and then take the place of a band edge.", "Coordinates of k are in the reciprocal axes of the conventional cell.", "The remaining notes are on the crystal's structure and ground state.", "Nd is calculated as trivalent, with its 4f electrons held in the core, so their moment and levels are left out. Its PAW file is pslibrary's, regenerated with an added f projector that was set by agreement with VASP.", "Without spin–orbit coupling, a narrow gap in r²SCAN+rVV10 of a compound of Sb, Te, Hg or Tl can be too wide as well as too narrow.", "The ground state's values with spin–orbit coupling are our DFT code's without it, plus the changes that VASP finds in r²SCAN, since our DFT code can't add it with our PAW files that hold 4f electrons in the core."], "values": {"electron_mass_mₑ": 0.53, "electron_masses_by_direction_mₑ": {"in the ab plane": 0.37, "along c": 4.9}, "electron_density_of_states_mass_mₑ": 2.3, "effective_density_of_conduction_states_at_300_K_per_cm3": 8.5e+19, "conduction_bottom_at": "near k = (0.29, 0.29, 0)", "distance_to_the_next_conduction_band_eV": 0.21, "hole_mass_mₑ": 0.4, "hole_masses_by_direction_mₑ": {"in the ab plane": 0.27, "along c": 28}, "hole_density_of_states_mass_mₑ": 0.86, "effective_density_of_valence_states_at_300_K_per_cm3": 2e+19, "valence_top_at": "Γ", "distance_to_the_next_valence_band_eV": 0.7}, "structure": {"origin_choice": 2, "cell": {"a": 6.939, "c": 9.04}, "sites": [["Rb", "2a", 0.25, 0.25, 0], ["Nd", "2b", 0.25, 0.25, 0.5], ["Te", "8m", 0.1076, 0.8924, 0.2904]], "relaxed_in": "r²SCAN+rVV10", "starting_structure": "a measured one from the Crystallography Open Database"}, "ground_state": {"method": "r²SCAN+rVV10", "program": "our DFT code", "energy_above_hull_meV_per_atom": 0, "magnetic_order_without_4f_moments": "none"}, "run_times": {"this_property": ["Our DFT code, r²SCAN+rVV10 single point with band energies, 6 runs (12 atoms, 64 k-points): from 9 s (bands at 20 k-points) to 27 s (bands at 320 k-points) on 16 vCPUs (AMD EPYC), summing to 2.1 min.", "Our DFT code, r²SCAN+rVV10 single point with band energies (12 atoms, 64 k-points, bands at 1 k-point): 14 s on 4 vCPUs (AMD EPYC).", "BoltzTraP2, band interpolation and Boltzmann transport (12 atoms, 5 bands, 614 irreducible k-points): 7 s on 4 vCPUs (AMD EPYC).", "Together these used 35 vCPU-minutes."]}}